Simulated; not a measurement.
{"formula": "NiCl2", "space_group": "R-3m", "property": "a calculation that gave no result", "of": {"calculation": "a search for hops in a learned potential", "settings": {"ion": "Cl", "by": "interstitial"}}, "method": {"name": "a search for hops in a learned potential, for the crystal as relaxed in r²SCAN+U+rVV10 (U = 2.4 eV on Ni)", "program": "UPET 0.3.1, and the DFT code"}, "notes": ["The remaining notes are on the crystal's structure and ground state.", "In our tests on five chlorides and bromides, the gap in r²SCAN with a U was up to 1.5 eV too narrow.", "r²SCAN+U+rVV10 can choose the wrong magnetic order, or give one to a crystal that really has none."], "structure": {"cell": {"a": 3.467, "c": 17.229}, "sites": [["Ni", "3a", 0, 0, 0], ["Cl", "6c", 0, 0, 0.2562]], "relaxed_in": "r²SCAN+U+rVV10 (U = 2.4 eV on Ni)", "starting_structure": "a measured one from the Crystallography Open Database"}, "ground_state": {"method": "r²SCAN+U+rVV10", "program": "dft", "energy_above_hull_meV_per_atom": 0, "magnetic_order": "antiferromagnetic"}, "notes_on_the_results": {"notes": ["No barrier is given for interstitial Cl, since the search in the learned potential failed to reach the saddle of a hop that may decide the barrier. So DFT had no sound path to calculate. The search ran in the learned potential PET-OMat, in a supercell of 96 atoms that repeats every 13.9 Å, with the crystal's lattice held. The interstitial and its saddles were then relaxed again in a cell of 288 atoms (14.0 Å), whose energies are given. The potential has no notion of charge. The interstitial can rest in several forms. Form A is at (0.33, 0.67, 0.17), with 6 Ni at 3.62 Å and 6 Cl at 2.77 Å. Form B, which is 0.02 eV lower, is at (0.33, 0.17, 0.17), with 2 Ni at 3.29 Å, 2 Cl at 2.27 Å and 4 more Cl at 3.15 Å. Form C, which is 0.14 eV higher, is a pair of Cl atoms 2.14 Å apart that share one Cl site. Energies are counted from the interstitial's lowest form. The interstitial's lowest hops are one from form B to form A, of 1.73 Å along a, with its saddle at 0.17 eV; one from form C to form C, in which 3 atoms move together, by 3.04, 1.23 and 1.19 Å, at 0.33 eV; one from form C to form C, in which 3 atoms move together, by 1.32, 1.23 and 1.19 Å, at 0.33 eV; one from form C to form C, in which 4 atoms move, but not in step, by 3.38, 2.45, 1.19 and 1.19 Å, at 0.89 eV; one from form B to form C, in which 3 atoms move together, by 3.38, 1.84 and 1.19 Å, at 1.23 eV in the smaller cell. A saddle that is given only for the smaller cell couldn't be followed into the larger. Of 40 candidate hops, 7 were followed to a saddle. The search dropped 17 of the 40 beforehand, for lying over about 5 eV halfway or for sliding to another resting place. As the potential relaxes them, without DFT, the hops that it followed to a saddle cross the crystal in the ab plane at 0.17 eV, which is at best an upper limit. That figure doesn't count as a value. Halfway along, and roughly relaxed by the potential in the smaller cell, one hop whose saddle wasn't reached lies at 0.02 eV (though its saddle is probably over 0.10). The search broke down there, so that is no result. Every barrier, place, length and energy here, but the perfect crystal's, comes from structures that the learned potential relaxed and DFT didn't. Fixed settings of the search for hops, unless a run says otherwise: BFGS relaxes the defect's forms to 0.015 eV/Å or for 150 steps, whichever comes first. Each hop is first relaxed halfway along, in up to 5 of the roomiest ways past the atoms in between. Only hops that may bear on a barrier, and a few more, get a band, by one of those ways. Another way gets one only if its middle lies below that band's top, so a lower way can be missed. A band starts with 5 to 9 images between its ends, and has springs of 1 eV/Å² and the improved tangent. FIRE moves it to 0.3 eV/Å or for 25 steps, and then, with its top image climbing and looser limits for the others, to 0.04 eV/Å or for 80 steps. A band that passes a resting place is split there. A top image that hasn't settled is then moved on its own, by BFGS. A hop is given up if its ends relax to other places, if over 0.12 eV/Å is left on its top image, or if an atom jumps over 2.2 Å between images. In a larger cell BFGS relaxes each form and saddle to 0.01 eV/Å or for 110 steps, with a saddle kept from moving along its unstable mode, or along its band if none is found. It counts as lost there if its fastest atom's distance to one of its 4 nearest neighbours changes by over 0.3 Å. Any band still running 120 minutes into the search is stopped, and so is any relaxation at 180 minutes. Fixed settings of the denser bands in PET-OMat: up to 12 hops that still have no saddle, and may decide the easiest path or the barrier that was asked for, get such bands from two starts, and keep the lower. Those have 7 to 35 images between their ends, whatever number the run has set, and springs of 5 eV/Å². FIRE moves them whole for up to 250 steps, and only then do their top images climb, by BFGS. They are given up 220 minutes into the search, and in this potential the search's other two limits on time are 180 minutes longer than usual. Within one search, any second potential only recalculates the energies, with no atom moved, and its figures aren't given here."]}, "run_times": {"this_calculation": ["The learned potential PET-OMat, relaxations and nudged elastic bands for an interstitial's hops, then single points of the smaller cell in MACE-MPA-0 (97 atoms, at least 7 paths, minima and saddles relaxed again with 289 atoms): 32 min on 16 vCPUs (AMD EPYC)."]}}